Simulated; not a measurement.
{"formula": "MnFePd4", "space_group": "Cmmm", "property": "magnetocrystalline anisotropy and orbital moments", "method": {"name": "r²SCAN with spin–orbit coupling, in the projected form, by second variation, summed by tetrahedra", "program": "dft", "known_error": "On 20 ferromagnetic metals in our tests, given their measured structures and orders, it had the measured easy direction for 16 and the anisotropy constant within a factor of two for 10, but another order can reverse its sign. r²SCAN has no unique form for spins that can tilt. On 60 random magnets with small cells, in the DFT code but with smearing, older PAW data and coarser k-meshes, the spin–orbit part in its multicollinear form, which we trust less, differed from the projected form's by a median of 21%, and had the other sign for 6. In the projected form, second variation came within 10% of self-consistent runs for 56 of the 58 of those that had both."}, "notes": ["In the calculated order, spins are opposed in all of the Fe–Mn pairs at 2.83 Å and in none of the Fe–Fe pairs at 4.00 Å. The real crystal's pattern can be another.", "The anisotropy is for 0 K, and includes the dipolar energy. We haven't tested the orbital moments against measurements.", "An element's sites are numbered as they come in the structure.", "The remaining notes are on the crystal's structure and ground state.", "r²SCAN puts the magnetic metals Cr, Fe and Co too low in energy beside many of their compounds, so one that has been made can seem unstable, most of all where that element is among its competing phases.", "r²SCAN can give a metal moments that are too large, or that the real one lacks, and can choose the wrong order."], "caution": "The crystal's structure or ground state is in some doubt; see the notes after the results.", "structure": {"cell": {"a": 4.01, "b": 10.857, "c": 3.998}, "sites": [["Mn", "2a", 0, 0, 0], ["Fe", "2c", 0.5, 0, 0.5], ["Pd", "4i", 0, 0.343, 0], ["Pd", "4j", 0, 0.1575, 0.5]], "relaxed_in": "r²SCAN", "starting_structure": "a calculated one from the Alexandria database"}, "values": {"anisotropy_constant_MJ_per_m3": 0.35, "anisotropy_energy_meV_per_magnetic_atom": 0.095, "easy_axis": "c", "hard_axis": "b", "direction_is_clear_of_the_k_point_error": true, "orbital_moments_μB": {"spins along c": {"Mn": 0.015, "Fe": 0.058, "Pd1": 0.014, "Pd2": 0.014}, "spins along a": {"Mn": 0.014, "Fe": 0.054, "Pd1": 0.011, "Pd2": 0.016}}}, "ground_state": {"method": "r²SCAN", "program": "dft", "energy_above_hull_meV_per_atom": 39, "magnetic_order": "antiferromagnetic", "kind_of_order_is_decided_in_this_method": false}, "notes_on_the_results": {"notes": ["Spin–orbit coupling is added to the collinear state by second variation. In r²SCAN the spin moments within atomic spheres are Mn ±4.04, Fe ±3.47, Pd1 ±0.05, Pd2 ±0.08 μB. The magnetic atoms are taken to be those of Mn and Fe.", "The easiest direction is c. Spins along a cost 0.095 meV per magnetic atom more, and along b, the hardest, 0.426. The barrier between the first two is K = 0.351 MJ/m³, to within about 0.022 from the k-points and how they are summed.", "In meV per magnetic atom, the energy along a less that along c is made of +0.091 from spin–orbit coupling in second variation with smearing, +0.003 from removing the smearing and +0.001 from the dipolar fields between the atoms (without a sample's shape). Half the change in each element's spin–orbit energy is Mn +0.007, Fe +0.021, Pd +0.064. That splits what two elements cause together equally between them, and would add up to the first part if second order were exact.", "Orbital moments are means over a site's atoms, projected on orthogonalised (Löwdin) atomic orbitals, in second variation, and positive where parallel to the atom's spin.", "The dipolar part is summed over the spin density of the run without spin–orbit coupling. It leaves out each atom's field on itself, taking an atom to be all the points that lie nearest to it. With touching spheres as the atoms, it would be +0.002 meV per magnetic atom, in place of +0.001.", "In its projected form, r²SCAN sees the spin density only along the direction that is being tested, so a tilt of the spins away from that direction has no exchange field.", "The finest k-mesh has 2,592 points. The directions' energies are summed on it by tetrahedra, which have no smearing but converge more slowly with the k-mesh. The density, the spin and orbital moments and the elements' shares have a Gaussian smearing of 0.1 eV. The PAW data and the cutoff, of 561 eV, are the defaults of the DFT code.", "The remaining notes are on the crystal's structure and ground state.", "The crystal's relaxation moved far from the starting structure.", "The magnetic order is undecided, since the lowest states are too close to rank with confidence."]}, "run_times": {"this_property": ["r²SCAN single point (12 atoms, 324 k-points, spin-polarised): 32 s on 8 vCPUs (Intel Xeon).", "NumPy and SciPy, dipolar sum over the spin density: 5 s on 8 vCPUs (Intel Xeon).", "r²SCAN single point with force-theorem magnetic anisotropy, continued from the converged state (12 atoms, 324 k-points, 2,592-point k-mesh for the non-self-consistent bands, spin-polarised): 6.2 min on 8 vCPUs (Intel Xeon).", "Together these used 55 vCPU-minutes."]}}